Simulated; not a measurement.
{"formula": "Ba2SrIrO6", "space_group": "C2/m", "property": "lattice thermal conductivity", "of": {"temperature_K": 600}, "method": {"name": "the phonons' Boltzmann equation with three-phonon, four-phonon and isotope scattering but none by spins, and wave-like tunnelling between branches, on forces from r²SCAN", "program": "The DFT code, phono3py 4.13 and FourPhonon 1.3, with our own scripts for the force constants", "known_error": "In our tests near 300 K, some in PBEsol, crystals that were too anharmonic for this method or had imaginary modes came out at 0.3 to 4 times the measured value."}, "notes": ["The forces are those of the antiferromagnetic state that was calculated, at 0 K. Heat that the spins carry is left out, and so is their scattering of phonons. That scattering would lower the lattice's part, above all where the spins are disordered. In our test at 300 K, MnF₂, MnO and MnTe, and NiO and Fe₂O₃ with a U, came out at 0.7 to 1.4 times their measured conductivities, but Cr₂O₃ at 3.4 times.", "An element's sites are numbered in the order in which the structure lists them.", "Wavevectors q are in the reciprocal axes of the conventional cell.", "The values leave out spin–orbit coupling.", "The remaining notes are on the crystal's structure and ground state.", "The magnetic orders were compared without spin–orbit coupling, which is strong on Ir, and can change which is lowest.", "r²SCAN can choose the wrong magnetic order, or give one to a crystal that really has none."], "caution": "Some of these results are doubtful; see the notes after them.", "structure": {"cell": {"a": 10.417, "b": 6.01, "c": 6.116, "beta": 125.07}, "sites": [["Ba", "4i", 0.247, 0, 0.7421], ["Sr", "2a", 0, 0, 0], ["Ir", "2d", 0, 0.5, 0.5], ["O", "4i", 0.2787, 0, 0.2177], ["O", "8j", 0.0336, 0.2737, 0.3139]], "relaxed_in": "r²SCAN", "starting_structure": "a measured one from the Crystallography Open Database"}, "values": {"conductivity_W_per_m_K": null}, "ground_state": {"method": "r²SCAN", "program": "dft", "energy_above_hull_meV_per_atom": 0, "magnetic_order": "antiferromagnetic"}, "notes_on_the_results": {"notes": ["The conductivity isn't settled, since at 600 K the calculated widths of its phonons are on average 13.1% of their frequencies, and we trust this perturbation theory only up to 8%. Without four-phonon scattering, whose calculated rates are unsure once they are so high, the mean width would be 6.8%. The fitted force constants give no imaginary phonon.", "The solution itself came to 0.72 W/(m K), as a mean over directions. That and the figures below may be far off, and count as no values. In our tests, crystals that were too anharmonic mostly came out at 0.4 to 0.9 times their measured conductivities, but CuI at 4 times. The force constants were fitted to the forces in 70 randomly displaced supercells, with Born charges found by perturbation theory with PBEsol+U, on the crystal as relaxed in that, with a U of 2.5 eV on Ir.", "By direction, the solution came to 0.75 W/(m K) along a, 0.67 along b and 0.75 along c.", "The heat capacity is 2.50 MJ/(m³ K). In displacements as large as classical thermal motion's, the cubic forces are 23% of the harmonic ones. The strongest bonds set that figure, which says little of a loosely held atom. Over all the modes, most of which carry little heat, the phonons' widths are on average 13.1% of their frequencies, and would be 6.8% without four-phonon scattering. Four-phonon collisions make 37% of the scattering of those that carry the heat.", "Half of the heat is carried by phonons below 61 cm⁻¹, and nine tenths below 349, in a spectrum that reaches 753 and whose widest gap runs from 404 to 571. Half is carried by free paths of over 0.89 nm, in modes that hold 3.4% of the heat capacity. Half is carried by phonons that are faster than 1.9 km/s, and half by those that live longer than 0.59 ps. These medians follow whichever modes still carry the heat, so more scattering can raise them.", "By frequency, in steps of 50 cm⁻¹ from zero, the shares of the heat are 40, 25, 15, 5, 1, 2, 2 and 5%, with 5% above 400. By branch, counted from the lowest at each wavevector, the first 6 carry 13, 28, 15, 2, 2 and 2%, and the other 24 together 37%.", "These are the 8 modes with the largest shares of the heat on this mesh of 990 wavevectors, each with its number of equivalent wavevectors, its frequency, speed and lifetime, and their joint share: branch 2 at q = (0, 0, 1/9), ×2, 21 cm⁻¹, 3.2 km/s, 12 ps, 4.3%; branch 3 at q = (1/5, 0, 0), ×2, 42 cm⁻¹, 5.0 km/s, 3.8 ps, 3.1%; branch 3 at q = (0, 0, 1/9), ×2, 35 cm⁻¹, 4.6 km/s, 3.0 ps, 2.0%; branch 2 at q = (0, 1/11, 1/9), ×4, 23 cm⁻¹, 3.3 km/s, 3.5 ps, 2.0%; branch 2 at q = (1/5, 1/11, −1/9), ×4, 24 cm⁻¹, 3.4 km/s, 3.1 ps, 1.9%; branch 3 at q = (1/5, 0, −1/9), ×2, 35 cm⁻¹, 4.8 km/s, 2.0 ps, 1.5%; branch 2 at q = (1/5, 1/11, 0), ×4, 25 cm⁻¹, 3.7 km/s, 1.7 ps, 1.3%; branch 3 at q = (0, 1/11, 0), ×2, 25 cm⁻¹, 5.0 km/s, 2.1 ps, 1.1%. The modes nearest Γ also stand for the longer waves that the mesh misses, so their shares, and those of the lowest frequencies, depend on the mesh. The four-phonon rates are sampled at random, so the lifetime and share of a mode that is scattered mostly that way can be far off.", "It would be 39% higher without four-phonon scattering, the same with one isotope of each element, and the same by relaxation times, which treat every collision as resisting the flow. Tunnelling between modes gives 55% of it, or 0.40 W/(m K), which is left out of the shares of the heat above. Our own correction for the longest sound waves, which phono3py's mesh samples poorly, gives 5% of the conductivity. In grains of 100 nm, whose walls scatter every phonon, it is 0.71 W/(m K), or 99% as much. Of the heat in those grains, tunnelling aside, half is carried below 64 cm⁻¹ and nine tenths below 354, and the lowest three branches carry 54%. With the bulk crystal's tunnelling, the conductivity within such a grain is 0.73 W/(m K) along a, 0.67 along b and 0.73 along c. Tunnelling isn't calculated again for the mean values without four-phonon scattering, with one isotope of each element and in grains, but is held at 0.40 W/(m K).", "By the fitted force constants, the lowest optical mode at Γ is 61 cm⁻¹, with 94% of its kinetic energy on O (59% on O2 and 35% on O1); and the lowest mode of the waves that double the cell, at the zone-boundary point q = (1, 0, 0), is 23 cm⁻¹, moving the atoms mostly along b, with 61% of its kinetic energy on Ba and 39% on O (37% on O2). Under 40 cm⁻¹ the fit can be off by tens of cm⁻¹, and can hide a weak instability.", "At 600 K its phonons are strongly damped. Heat then also shifts their frequencies, which is left out, and can change the value by a third or more.", "In its harmonic spectrum, by frozen waves, a mode at Γ or on the zone's boundary is too soft, beside the calculation's noise, to be sure of its frequency or that it's real.", "The remaining notes are on the crystal's structure and ground state.", "The crystal's relaxation began in space group R-3m with 10 atoms in the primitive cell, and didn't keep that symmetry.", "Without a U, the gap in r²SCAN of a compound with moments on an open d shell can be several times too narrow."]}, "run_times": {"this_property": ["Drawing of randomly displaced supercells: 3 s on 4 vCPUs (AMD EPYC).", "r²SCAN single point, 74 runs (spin-polarised): from 16 s (60 atoms, 6 k-points) to 96 s (100 atoms, 2×2×2 k-mesh) on 16 vCPUs, summing to 49 min.", "PBEsol+U single point (20 atoms, 36 k-points, spin-polarised): 20 s on 4 vCPUs (AMD EPYC).", "PBEsol+U single point, 2 runs (20 atoms, spin-polarised): 14 s (144 k-points) and 15 s (120 k-points) on 16 vCPUs (AMD EPYC).", "PBEsol+U relaxation (20 atoms, 75 k-points, spin-polarised, 5 steps): 16 s on 16 vCPUs (AMD EPYC).", "PBEsol+U single point with band energies, 3 runs (20 atoms, 120 k-points, spin-polarised): from 14 s (bands at 10 k-points) to 37 s (bands at 149 k-points) on 16 vCPUs (AMD EPYC), summing to 67 s.", "PBEsol+U DFPT permittivity and Born charges with their ground state (20 atoms, 120 k-points, 240-point k-mesh for the field's response in a reduced basis, spin-polarised): 8.3 min on 16 vCPUs (AMD EPYC).", "phono3py and FourPhonon, phonon Boltzmann transport with three-phonon scattering and randomly sampled four-phonon processes, after a fit of force constants to given forces (10 atoms, 990 three-phonon q-points): 4.9 min on 16 vCPUs (AMD EPYC).", "Together these used 17 vCPU-hours."]}}